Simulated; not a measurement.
{"formula": "NbAlB4", "space_group": "Immm", "property": "electric field gradients and quadrupole couplings", "method": {"name": "r²SCAN", "program": "dft", "known_error": "In our tests on 74 crystals, 83 quadrupole couplings of various elements lay typically 10% from the measured ones, and within 25% four times in five, though small ones can be far off."}, "notes": ["The gradients are for atoms at rest. Vzz is the tensor's principal value of largest size. A coupling is the size of eQVzz/h, for the isotope's tabulated quadrupole moment Q (Stone, IAEA, INDC(NDS)-0833, 2021)."], "caution": "Some of these results are doubtful; see the notes after them.", "structure": {"cell": {"a": 2.999, "b": 5.189, "c": 6.879}, "sites": [["Nb", "2a", 0, 0, 0], ["Al", "2c", 0.5, 0.5, 0], ["B", "8l", 0, 0.3352, 0.2452]], "relaxed_in": "r²SCAN", "starting_structure": "a calculated one from the Alexandria database"}, "values": {"sites": {"Nb": {"Vzz_1e21_V_per_m2": 0.68, "asymmetry": 0.49, "isotope": "93Nb", "quadrupole_coupling_size_MHz": 5.27, "highest_NQR_line_MHz": 0.862}, "Al": {"Vzz_1e21_V_per_m2": 1.45, "asymmetry": 0.68, "Vzz_axis": "along c", "isotope": "27Al", "quadrupole_coupling_size_MHz": 5.12, "highest_NQR_line_MHz": 1.43}, "B": {"Vzz_1e21_V_per_m2": 0.94, "asymmetry": 0.38, "isotope": "11B", "quadrupole_coupling_size_MHz": 0.926, "highest_NQR_line_MHz": 0.474}}}, "ground_state": {"method": "r²SCAN", "program": "dft", "energy_above_hull_meV_per_atom": 33, "magnetic_order": "none"}, "notes_on_the_results": {"notes": ["By Löwdin's projections, Al's p orbital along the axis of Vzz holds 0.40 electrons, and the two across it 0.51 each on average. These counts move charge from anions to cations, so they compare only between sites with like neighbours, and to about 0.03 electron. In our tests an imbalance of under 0.2 electron followed the gradient poorly.", "At Nb and B, a coarser mesh of k-points may change the gradient by up to a quarter, or by 0.04 × 10²¹ V/m² where it is small.", "The remaining notes are on the crystal's structure and ground state.", "Another structure of this formula, one from OQMD in space group P6/mmm, lies 11 meV per atom below the crystal."]}, "run_times": {"this_property": ["r²SCAN single point with electric field gradients (6 atoms, 7,200 k-points): 8 s on 16 vCPUs (AMD EPYC).", "r²SCAN single point with electric field gradients (6 atoms, 3,456 k-points): 12 s on 4 vCPUs (AMD EPYC).", "r²SCAN single point (6 atoms, 1,728 k-points): 9 s on 4 vCPUs (AMD EPYC).", "Together these used 3.5 vCPU-minutes."]}}